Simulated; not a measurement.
{"formula": "C8H9F8N4NiSb", "space_group": "P4/nmm", "property": "band gap and magnetic moments under pressure", "method": {"name": "r²SCAN+rVV10, from cells of slightly less and more volume with the shape and atoms relaxed, at 0 K", "program": "dft", "known_error": "In our tests of r²SCAN on nine mostly stiff crystals without moments, the gap's dE/d ln V was on average 1.0 eV from the measured one and its dE/dP 7 meV per GPa, though a soft crystal's error per GPa can be many times that, and those tests say nothing of a magnet's slopes."}, "notes": ["The slopes leave out spin–orbit coupling, which can change them.", "The remaining notes are on the crystal's structure and ground state.", "Without a U, the gap in r²SCAN+rVV10 of a compound with moments on an open d shell can be several times too narrow.", "r²SCAN+rVV10 can choose the wrong magnetic order, or give one to a crystal that really has none."], "values": {"gap_slope_with_pressure_meV_per_GPa": -125, "gap_slope_with_log_volume_eV": 5.37, "least_direct_gap_slope_with_log_volume_eV": 5.5, "log_moment_slope_with_log_volume": -0.22, "hydrostatic_bulk_modulus_GPa": 42.8}, "structure": {"origin_choice": 2, "cell": {"a": 9.774, "c": 6.394}, "sites": [["Ni", "2a", 0.75, 0.25, 0], ["Sb", "2c", 0.25, 0.25, 0.4042], ["C", "16k", 0.0254, 0.5747, 0.1702], ["N", "8g", 0.1003, 0.8997, 0], ["H", "2b", 0.75, 0.25, 0.5], ["H", "16k", 0.0463, 0.6338, 0.3092], ["F", "2c", 0.25, 0.25, 0.1102], ["F", "2c", 0.25, 0.25, 0.699], ["F", "4f", 0.75, 0.25, 0.3227], ["F", "8i", 0.25, 0.0554, 0.4073]], "relaxed_in": "r²SCAN+rVV10", "starting_structure": "a measured one from the Crystallography Open Database"}, "ground_state": {"method": "r²SCAN+rVV10", "program": "dft", "energy_above_hull_meV_per_atom": 199, "band_gap_eV": 2.16, "band_gap_with_spin_orbit_eV": 2.16, "magnetic_order": "antiferromagnetic"}, "notes_on_the_results": {"notes": ["With 2% less and more volume (steps of 0.02 in ln V), and the shape and atoms relaxed, in the same magnetic order, the pressure changes by +0.91 and −0.80 GPa, which is a bulk modulus of 42.8 GPa. Each 1% of volume changes a by 0.28% and c by 0.43%.", "The r²SCAN+rVV10 gap changes by −108 meV when squeezed and by +106 meV when stretched, so dE/d ln V is 5.37 eV and dE/dP is −125.4 meV per GPa.", "The least direct gap changes by −111 meV when squeezed and by +110 meV when stretched, so its dE/d ln V is 5.50 eV and its dE/dP is −128.6 meV per GPa.", "The integral of the spin density's size, which is 0.07 μB per atom, changes by +0.45% when squeezed and by −0.43% when stretched, so d ln m/d ln V is −0.22."]}, "run_times": {"this_property": ["r²SCAN+rVV10 relaxation in a fixed cell, 5 runs (124 atoms, 36 k-points, spin-polarised): from 79 s (2 steps) to 1.8 min (5 steps) on 16 vCPUs (AMD EPYC), summing to 7.9 min.", "r²SCAN+rVV10 single point with band energies, 3 runs (124 atoms, 36 k-points, bands at 41 k-points, spin-polarised): 1.7 to 2.7 min each on 16 vCPUs (AMD EPYC), summing to 6.9 min.", "Together these used 3.9 vCPU-hours."]}}